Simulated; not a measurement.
{"formula": "CoPdTeO6", "space_group": "P-31c", "property": "Bader charges", "method": {"name": "r²SCAN+U (U = 2.3 eV on Co), with Bader's analysis of the density", "program": "our DFT code", "known_error": "In our tests on over 100 crystals, our DFT code's and VASP's mean charges of an element differed by 0.01 e in the median, and by about 0.3 e at most, in perchlorates, where our DFT code's match a calculation with all the electrons."}, "notes": ["A Bader charge is not an oxidation state: in a salt it's usually smaller, and in an alloy it also counts how the atoms share the space.", "Our own script averages the atoms' charges, and gives any maximum of the density on a bond between two like atoms of a non-metal or metalloid to those atoms.", "The values leave out spin–orbit coupling.", "The remaining notes are on the crystal's structure and ground state.", "In our tests on oxides, the gap in r²SCAN with a U missed measured ones by 0.5 eV on average, and was about as often too wide as too narrow.", "r²SCAN+U can choose the wrong magnetic order, or give one to a crystal that really has none."], "structure": {"cell": {"a": 5.092, "c": 8.917}, "sites": [["Co", "2b", 0, 0, 0], ["Pd", "2c", "1/3", "2/3", 0.25], ["Te", "2d", "2/3", "1/3", 0.25], ["O", "12i", 0.0085, 0.3541, 0.6314]], "relaxed_in": "r²SCAN+U (U = 2.3 eV on Co)", "starting_structure": "a calculated one from the Alexandria database"}, "values": {"mean_charges_e": {"Co": 1.52, "Pd": 1.52, "Te": 3.38, "O": -1.07}, "mean_basin_volumes_Å3": {"Co": 9.5, "Pd": 10.8, "Te": 8.6, "O": 11.9}}, "ground_state": {"method": "r²SCAN+U", "program": "our DFT code", "energy_above_hull_meV_per_atom": 0, "magnetic_order": "antiferromagnetic"}, "run_times": {"this_property": ["Our DFT code, r²SCAN+U single point with Bader charges (18 atoms, 320 k-points, spin-polarised): 40 s on 16 vCPUs (AMD EPYC)."]}}